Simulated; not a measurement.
{"formula": "KCuZrS3", "space_group": "Cmcm", "property": "point defect", "of": {"defect": "N on S's site", "site": ["S", "8f", 0, 0.379, 0.5544]}, "method": {"name": "r²SCAN supercell at one k-point, searched from several starting structures in PBEsol, corrected for its size, and set against HSE06's band edges", "program": "VASP 6.6.1, with our DFT code for the band edges and the permittivity, and pydefect 0.10.1 for the correction", "known_error": "Twenty-four acceptors' levels were 0.26 eV from measured ones on average, and mostly too deep; formation energies were 0.5 eV off for Schottky and Frenkel pairs, nearly all in halides, and a like calculation of neutral oxygen vacancies was 0.8 eV off."}, "notes": ["Charges from +1 to −1 were calculated, in a supercell of 60 atoms whose images lie 9.8 Å apart. There, at one mean-value k-point, away from Γ, VASP relaxed eleven defect structures with PBEsol, and then, with r²SCAN, the best at each charge that the defect held. A relaxation stops, often at its first step in the second functional, once it is predicted to gain under 4 meV more in the first or 8 meV in the second, and that gain is counted. One that runs out of steps may have up to 50 meV left. The size correction (after Kumagai and Oba) uses a static permittivity of 7 to 56 by axis. Of two sites it is on the one that is lowest at a charge of −1, by 0.41 eV in PBEsol. Its other charges were started only there, and on another site its levels may differ.", "N₂ is taken as no richer than at 1000 K and 1 bar, and all else is at 0 K.", "Only the nearest neighbours are listed, so longer bonds may be left out.", "The remaining notes are on the crystal's structure and ground state.", "r²SCAN puts Cu's and Ag's filled d levels too high, so such a compound's gap is typically 0.6 to 1.1 eV too narrow, and can close."], "structure": {"cell": {"a": 3.753, "b": 14.108, "c": 9.807}, "sites": [["K", "4c", 0, 0.2557, 0.25], ["Cu", "4c", 0, 0.5342, 0.25], ["Zr", "4a", 0, 0, 0], ["S", "4c", 0, 0.9368, 0.25], ["S", "8f", 0, 0.379, 0.5544]], "relaxed_in": "r²SCAN", "starting_structure": "a calculated one from the Materials Project"}, "values": {"host_band_gap_eV": 1.49, "stable_charges": [0, -1], "transition_levels": [{"charges": "0/-1", "above_valence_band_eV": 0.01, "below_conduction_band_eV": 1.48, "kind": "shallow acceptor"}], "formation_energy_with_fermi_level_at_valence_band_top_eV": {"+1": 2.17, "0": 1.92, "-1": 1.93}, "formation_energy_with_fermi_level_in_mid_gap_eV": 1.19, "growth_for_these_energies": {"favours_the_defect": "most", "chemical_potentials_from_elements_at_0_K_eV": {"N": -1.03, "S": -1.45}, "in_equilibrium_with": ["elemental Cu", "N₂ gas at 1000 K and 1 bar", "solid K₂ZrS₃ (structure by analogy)", "solid Zr₂N₂S from the Materials Project"]}}, "ground_state": {"method": "r²SCAN", "program": "our DFT code", "energy_above_hull_meV_per_atom": 0, "magnetic_order": "none"}, "notes_on_the_results": {"notes": ["Aligned by the mean electrostatic potential, HSE06's valence-band top lies 0.52 eV below r²SCAN's, and its conduction-band bottom 0.11 eV above r²SCAN's, whose gap is 0.86 eV with the supercell's settings. Unless it is said below, a deep level stays put while those edges move, so its depth changes by that edge's shift.", "The level (0/−1) is shallow: no deeper state of its hole was found by a search that began in PBEsol, and a hydrogen-like model with a calculated band mass of 0.61 free-electron masses binds it by roughly 0.012 eV. No positive state was found to be stable in the gap (though the crossing (+1/−1) lies only 0.12 eV inside the valence band).", "At a charge of −1, it has 2 Zr at 2.02 Å and 1 Cu at 2.04 Å, where S had 1 Cu at 2.28 Å and 2 Zr at 2.59 Å, and lies 0.5 Å off the site.", "At a charge of +1 it or the atoms near it can rearrange, but the best such structure that was found misses being stable by 0.24 eV where it comes nearest: it has 1 S at 1.83 Å, 1 Cu at 2.07 Å and 2 Zr at 2.12 Å, where S had 1 Cu at 2.28 Å and 2 Zr at 2.59 Å, and lies 1.5 Å off the site."]}, "run_times": {"this_property": ["Our DFT code, r²SCAN single point (12 atoms, 48 k-points): 14 s on 4 vCPUs (Intel Xeon Platinum 8375C).", "Our DFT code, HSE06 single point with band energies (12 atoms, 81 k-points, bands at 2 k-points): 2.0 min on 16 vCPUs (Intel Xeon).", "Our DFT code, r²SCAN single point with band energies (12 atoms, 80 k-points, bands at 4 k-points): 18 s on 4 vCPUs (Intel Xeon).", "Our DFT code, r²SCAN DFPT Γ-point phonons, permittivity and Born charges with their ground state (12 atoms, 120 k-points, 675-point k-mesh for the density and further k-points of its own for the field's response): 2.8 min on 16 vCPUs (AMD EPYC).", "pydefect, finite-size charge corrections, 10 runs: 2 to 5 s each on 4 vCPUs, summing to 32 s.", "Its runs, timed or not, include those on the perfect crystal, and any on an element, but not those behind its hull of competing phases."]}}